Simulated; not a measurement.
{"formula": "Sc3Ir6Si5", "space_group": "Pmmn", "property": "relaxed structure and formation energy", "method": {"name": "r²SCAN", "program": "our DFT code", "known_error": "On alloys and other crystals with few anions or none in our tests, it missed measured formation enthalpies by 0.05 eV per atom and volumes by 1.5% on average. Its competing phases and elements may have used any of our builds. Put on one zero, their energies agreed within 0.13 meV per atom in nine of ten, but about one magnetic run in fifty ended in another state."}, "notes": ["A learned potential took the relaxation's first steps, and DFT finished it. No distortion of lower symmetry was looked for, except any that an order of spins or orbitals brings, so the crystal may be unstable against one.", "The values with spin–orbit coupling rest on a further run, with no atom moved. All the others leave it out. In our tests on six compounds, our DFT code and VASP differed by 0.01 eV per atom on average in the coupling's effect on the formation energy.", "The hull is built from a list of measured and predicted phases of these elements, in the same method. Most of those were relaxed by a learned potential and then loosely by DFT, which in a few left the potential's cell as it was.", "In our tests the cohesive energies of 22 transition metals missed by 0.4 eV per atom on average, and a compound carries its elements' errors in proportion.", "The states at the Fermi level are averaged over about 0.1 eV.", "A label such as Sc1 counts that element's sites, in the structure's order.", "The formation energy is relative to hcp Sc (ferromagnetic in r²SCAN, unlike the real metal; the moments lower that metal by about 40 meV per Sc atom), fcc Ir and diamond Si.", "Our list of phases has no other structure of this formula, so none was compared."], "values": {"formation_energy_eV_per_atom": -1.058, "energy_above_hull_meV_per_atom": 35, "cohesive_energy_eV_per_atom": 6.64, "band_gap_eV": 0.0, "states_at_fermi_level_per_eV_per_atom": 0.36, "unenhanced_sommerfeld_coefficient_mJ_per_K2_per_mol_of_atoms": 0.86, "density_g_per_cm3": 11.23, "volume_Å3_per_atom": 15.08, "magnetic_order": "none", "formation_energy_with_spin_orbit_eV_per_atom": -1.04, "band_gap_with_spin_orbit_eV": 0.0, "states_at_fermi_level_with_spin_orbit_per_eV_per_atom": 0.37, "dimensions_of_bonding": 3, "is_polar": false, "nearest_neighbours_Å": {"Ir–Si": 2.36, "Sc–Ir": 2.69, "Sc–Si": 2.82}, "neighbours": {"Sc1": "6 Si (2 at 2.86 and 4 at 2.93 Å), 8 Ir (2 at 3.07, 2 at 3.19 and 4 at 3.28 Å) and 2 Sc at 3.68 Å", "Sc2": "8 Ir at 2.69 to 3.05 Å, 8 Si at 2.82 to 3.39 Å and 1 Sc at 3.68 Å", "Ir1": "6 Si (4 at 2.57 and 2 at 2.60 Å), 2 Sc at 2.69 Å and 3 Ir (2 at 2.90 and 1 at 3.07 Å)", "Ir2": "4 Si (2 at 2.41 and 2 at 2.44 Å), 5 Ir (4 at 2.82 and 1 at 3.07 Å) and 4 Sc (2 at 3.04 and 2 at 3.19 Å)", "Ir3": "4 Si (2 at 2.40, 1 at 2.47 and 1 at 2.53 Å), 4 Sc (1 at 2.79, 2 at 2.87 and 1 at 3.07 Å) and 4 Ir (2 at 2.82 and 2 at 2.90 Å) [distorted cuboctahedron]", "Ir4": "4 Si (1 at 2.36, 1 at 2.40 and 2 at 2.42 Å), 5 Sc (2 at 2.84, 1 at 3.05 and 2 at 3.28 Å) and 3 Ir (1 at 2.90 and 2 at 3.00 Å)", "Si1": "6 Ir (2 at 2.44, 2 at 2.53 and 2 at 2.60 Å), 2 Si at 2.78 Å and 4 Sc at 3.15 Å", "Si2": "5 Ir (1 at 2.40, 2 at 2.42 and 2 at 2.57 Å), 1 Si at 2.78 Å and 3 Sc (1 at 2.86 and 2 at 2.91 Å)", "Si3": "5 Ir at 2.36 to 2.47 Å and 4 Sc (2 at 2.82 and 2 at 2.93 Å)"}, "lowest_mixture_of_other_formulas": [{"formula": "Sc4Ir7Si6", "space_group": "Im-3m", "share_of_atoms": 0.845, "formation_energy_eV_per_atom": -1.129, "structure_is_from": "the Materials Project"}, {"formula": "Sc5Ir19Si12", "space_group": "P-62m", "share_of_atoms": 0.112, "formation_energy_eV_per_atom": -0.964, "structure_is_by_analogy": true}, {"formula": "IrSi", "space_group": "Pnma", "share_of_atoms": 0.043, "formation_energy_eV_per_atom": -0.731, "structure_is_from": "the Materials Project"}], "energy_above_that_mixture_meV_per_atom": 35}, "structure": {"origin_choice": 2, "cell": {"a": 3.986, "b": 12.156, "c": 8.717}, "sites": [["Sc", "2a", 0.25, 0.25, 0.2435], ["Sc", "4e", 0.25, 0.5523, 0.2569], ["Ir", "2b", 0.25, 0.75, 0.1174], ["Ir", "2b", 0.25, 0.75, 0.4701], ["Ir", "4e", 0.25, 0.0865, 0.5118], ["Ir", "4e", 0.25, 0.5647, 0.9078], ["Si", "2a", 0.25, 0.25, 0.6909], ["Si", "4e", 0.25, 0.1292, 0.9623], ["Si", "4e", 0.25, 0.5944, 0.6407]], "relaxed_in": "r²SCAN", "before_relaxation": {"source": "a calculated one from the Alexandria database", "space_group": "Pmmn", "origin_choice": 2, "cell": {"a": 4.003, "b": 12.223, "c": 8.785}, "sites": [["Sc", "2a", 0.25, 0.25, 0.2423], ["Sc", "4e", 0.25, 0.5522, 0.2571], ["Ir", "2b", 0.25, 0.75, 0.1166], ["Ir", "2b", 0.25, 0.75, 0.4699], ["Ir", "4e", 0.25, 0.0864, 0.5118], ["Ir", "4e", 0.25, 0.5654, 0.9079], ["Si", "2a", 0.25, 0.25, 0.6908], ["Si", "4e", 0.25, 0.1292, 0.9611], ["Si", "4e", 0.25, 0.5948, 0.6414]]}}, "notes_on_the_results": {"notes": ["No lower state came from starting with parallel spins."]}, "run_times": {"relaxation_and_ground_state": ["The learned potential PET-MAD, first guess at the structure, which DFT may not use (28 atoms): 28 s on 4 vCPUs (AMD EPYC).", "Our DFT code, r²SCAN single point, 2 runs (28 atoms): 43 s (24 k-points, spin-polarised) and 47 s (72 k-points, light settings) on 4 vCPUs (Intel Xeon).", "Our DFT code, r²SCAN single point, 3 runs (28 atoms): from 20 s (72 k-points, spin-polarised, light settings) to 36 s (216 k-points) on 16 vCPUs (Intel Xeon), summing to 83 s.", "Our DFT code, r²SCAN relaxation (28 atoms, 135 k-points, 7 steps): 34 s on 16 vCPUs (Intel Xeon).", "Our DFT code, r²SCAN single point with band energies (28 atoms, 120 k-points, bands at 117 k-points): 73 s on 16 vCPUs (Intel Xeon).", "Our DFT code, r²SCAN single point with density of states (28 atoms, 48 k-points, 384-point k-mesh for the density of states): 28 s on 16 vCPUs (Intel Xeon).", "Our DFT code, r²SCAN+SOC single point with density of states (28 atoms, 48 k-points, 384-point k-mesh for the density of states): 1.9 min on 16 vCPUs (Intel Xeon).", "Together these used 97 vCPU-minutes."]}}